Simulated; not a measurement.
{"formula": "Y8Zn2S", "space_group": "C2/m", "property": "magnetic ordering temperature, exchange couplings and magnons", "method": {"name": "r²SCAN linear response, with a classical Monte Carlo", "program": "The DFT code and UppASD 6.0.2"}, "notes": ["The spins are turned slightly, with all the electrons free to relax, and the energy is mapped on E = −Σ J e·e over pairs of unit vectors, so a positive J favours parallel spins.", "The response is on a k-mesh of 405 points, with 122 empty bands and a smearing of 0.1 eV.", "The model leaves out anisotropy, which can hold a collinear order against a small gain.", "The Curie–Weiss temperature is much rougher than an ordering temperature, and can have the wrong sign where couplings compete.", "A coupling's neighbours are the number of such pairs that an atom of its first site has, on average.", "An element's sites are numbered as they come in the structure.", "The remaining notes are on the crystal's structure and ground state.", "r²SCAN can give a metal moments that are too large, or that the real one lacks, and can choose the wrong order."], "caution": "Some of these results are doubtful; see the notes after them.", "structure": {"cell": {"a": 17.949, "b": 3.769, "c": 9.166, "beta": 95.61}, "sites": [["Y", "4i", 0.0942, 0, 0.5345], ["Y", "4i", 0.1554, 0, 0.0025], ["Y", "4i", 0.2844, 0, 0.6656], ["Y", "4i", 0.4862, 0, 0.7833], ["Zn", "4i", 0.3311, 0, 0.2407], ["S", "2a", 0, 0, 0]], "relaxed_in": "r²SCAN", "starting_structure": "a calculated one from the Alexandria database"}, "values": {"neel_temperature_K": null, "mean_field_temperature_K": null, "curie_weiss_temperature_K": 158, "model_keeps_the_order": false, "magnon_bandwidth_meV": null, "mean_spins_with_what_they_induce_μB": {"Y1": 0.53, "Y3": 0.46, "Y4": 0.69}, "chief_couplings": [{"pair": "Y1–Y1", "distance_Å": 3.38, "neighbours": 1, "spins": "opposed", "J_meV": 8.6}, {"pair": "Y1–Y3", "distance_Å": 3.51, "neighbours": 1, "spins": "opposed", "J_meV": 2.6}, {"pair": "Y1–Y3", "distance_Å": 3.53, "neighbours": 2, "spins": "parallel", "J_meV": 8.4}, {"pair": "Y1–Y4", "distance_Å": 3.65, "neighbours": 2, "spins": "parallel", "J_meV": 13.8}, {"pair": "Y1–Y4", "distance_Å": 3.65, "neighbours": 2, "spins": "opposed", "J_meV": 7.0}, {"pair": "Y3–Y4", "distance_Å": 3.68, "neighbours": 1, "spins": "parallel", "J_meV": 7.7}, {"pair": "Y3–Y4", "distance_Å": 6.1, "neighbours": 1, "spins": "opposed", "J_meV": -6.3}, {"pair": "Y3–Y3", "distance_Å": 3.68, "neighbours": 2, "spins": "opposed", "J_meV": 5.1}, {"pair": "Y4–Y4", "distance_Å": 3.77, "neighbours": 2, "spins": "parallel", "J_meV": 15.2}, {"pair": "Y4–Y4", "distance_Å": 9.17, "neighbours": 4, "spins": "parallel", "J_meV": 1.3}, {"pair": "Y4–Y4", "distance_Å": 9.17, "neighbours": 2, "spins": "parallel", "J_meV": 0.2}]}, "ground_state": {"method": "r²SCAN", "program": "dft", "energy_above_hull_meV_per_atom": 53, "magnetic_order": "antiferromagnetic", "kind_of_order_is_decided_in_this_method": false}, "notes_on_the_results": {"notes": ["No d or f shell in it has a moment of over 0.25 μB, so the model takes the atoms with the largest moments for its spins. Such moments needn't act as rigid spins, so its temperatures may be far off.", "In this calculation it is a metal.", "All of one atom's couplings add up to: Y1 +51.7, Y3 +41.0, Y4 +85.8 meV. In such a sum each counts as positive where it favours this order. The model fades them out between 7 and 14 Å, and each sum is of the faded ones, though the chief couplings are given whole. Couplings that aren't listed change these sums markedly. In the model, parallel spins lie 11 meV per spin above this order, with the structure held.", "Cooled in UppASD, the model ends in a spiral or canted state, 0.92 meV per spin below this order. That gain is 3.0% of the cooled state's energy. In that state the Y1–Y3 pairs at 3.53 Å that are parallel in this order have a mean cosine of +0.59, and the Y1–Y4 pairs at 3.65 Å that are opposed in this order have a mean cosine of −0.18.", "In a classical Monte Carlo (UppASD) the cooled state orders at 145 K, against 257 K in mean field. Since that state isn't the collinear order that was calculated, neither of its temperatures is given as a value. Couplings from small turns may not hold so far from the calculated order, so they suggest only that turning some spins would lower it. Moments this small change their size as they turn, which the model leaves out, so the temperatures may be wrong by a factor of two or more.", "The remaining notes are on the crystal's structure and ground state.", "The magnetic order is undecided, since the lowest states are too close to rank with confidence."]}, "run_times": {"this_property": ["r²SCAN single point (11 atoms, 60 k-points, spin-polarised, light settings): 38 s on 4 vCPUs (AMD EPYC).", "r²SCAN single point with exchange couplings (11 atoms, 405 k-points, spin-polarised): 2.3 h on 16 vCPUs (AMD EPYC).", "UppASD, classical Heisenberg Monte Carlo temperature scan with the model's ground state (6 spins and 676 couplings per cell, supercells of some thousands of spins): 1.8 min on 16 vCPUs (AMD EPYC).", "Together these used 37 vCPU-hours."]}}